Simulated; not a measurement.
{"step": "CH3C(CH3)N* → CH3C(CH2)N* + H*", "face": "W(110)", "about": "Part of a network of reactions for the thermal atomic layer deposition of W on itself. The slab was cut from the crystal at rev-vdW-DF2's lattice (a = 3.172 Å), and is 6.7 Å thick, with its lowest 50% of atoms held. In rev-vdW-DF2's tests of this slab with Cl, CO and an adatom, a finer k-mesh than the energies' moved an energy of adsorption by up to 0.04 eV (2.1%), a wider cell (where the site was the same) by 0.010 eV (0.5%), and more held layers by 0.02 eV (0.8%), where the percentages are of those energies' mean size.", "method": "Plane-wave PAW DFT in our DFT code. rev-vdW-DF2 made the structures and vibrations, from starts that learned potentials proposed, and r²SCAN+rVV10, optB88-vdW and RPBE are single points on those structures. optB88-vdW is close kin to rev-vdW-DF2, so their agreement shows little, and RPBE has no dispersion, so it binds large fragments too weakly. A star marks what is adsorbed. Each fragment is alone in its cell on a clean face, where a film that grows is crowded and rough. Energies are electronic, with no zero-point energy unless they say so. The slab is W64, with its lowest 32 atoms held, in a cell of 1.14 nm² by 25 Å, with a dipole correction. Its k-mesh is 3×3 for structures and 3×3 for energies, which are extrapolated from a Gaussian smearing of 0.2 eV. Each energy had a search for lower electronic states. rev-vdW-DF2's also tested for a magnet, and the other methods have spin only where it found one. Wavenumbers are with the slab held still, so by the reduced mass the stretch of a bond to one of its atoms is too low, by up to about half where that atom is much the lighter. Reactants and products are each at their lowest found, and apart, from runs that aren't among those timed here. Atoms count as bonded within 1.22 times the sum of their covalent radii plus 0.1 Å, and hollows of different stacking aren't told apart.", "search": "The learned potential PET-MAD began 18 scans and 40 guesses with the bonds half made, and refined the lowest, which it also tried at 24 other places. Another learned potential climbed from 32 copies of the lowest tops. DFT tried 3 of the lowest paths, and a lower one may exist. Moves between sites and conformers are taken to be faster than the step. One calculator jumped between all these structures, which is the likely cause of any warning on its trajectory's energy.", "known_errors": ["Against 15 barriers of small molecules on Ru, Rh, Ir and NiAl, derived from measurements (three are those of functionals that match molecular beams, one of them RPBE), the mean absolute error was 0.41 eV (46% of the mean size) in rev-vdW-DF2, 0.50 (55%) in r²SCAN+rVV10, 0.35 (39%) in optB88-vdW and 0.16 (18%) in RPBE. On average rev-vdW-DF2 put the 7 from the gas 0.56 eV (77%) too low, the 5 splittings on the surface 0.29 eV (31%) too low and the 3 recombinations 0.28 eV (22%) too high. In rev-vdW-DF2, 29 differences between them of over 0.2 eV (0.87 on average) were 58% off, and 86% had the right sign. So rev-vdW-DF2 missed our pass mark (0.2 eV and 25%, with differences under 50% off and 85% right in sign). RPBE met it. Trends between faces are barely tested. No measured case had a halogen, a precursor or a large ligand, or was on Mo or a silicide.", "A random 162 steps were searched again on PET-MAD alone, about three times as hard and from another seed. In rev-vdW-DF2 its top was over 0.1 eV lower (about 14% of a typical barrier) in 24, and that much higher in 11. Only 10 of the lower ones were converged saddles that lead to the products, and those were at most 0.5 eV lower.", "As a test of the program alone, VASP made r²SCAN+rVV10 single points on the same structures for 1099 steps of smaller fragments without spin. Its barriers differed from our DFT code's by a mean 0.004 eV (0.6% of their mean size), and by at most 0.03."], "outcome": "The top is a saddle that was converged on DFT's forces, with a negative curvature along its mode. DFT relaxations from its two sides gave the structures before and after it. Those could stop at 0.05 eV/Å, so either may be a shelf and no true minimum.", "top_above_the_reactants_eV": {"rev-vdW-DF2": 0.57, "r²SCAN+rVV10": 0.59, "optB88-vdW": 0.65, "RPBE": 0.64, "range": "0.08 eV, 13% of their mean size (0.08 eV without RPBE)"}, "reaction_energy_eV": {"rev-vdW-DF2": -0.7, "r²SCAN+rVV10": -0.9, "optB88-vdW": -0.58, "RPBE": -0.59, "range": "0.32 eV, 46% of their mean size (0.32 eV without RPBE)", "signs": "agree"}, "rates": {"about": "By transition-state theory, at kT/h over the highest in free energy of the top and the two sides, with no tunnelling, diffusion or count of equivalent paths. Where two fragments meet, a constant is per site, and is to be multiplied by both coverages. The adsorbate's atoms vibrate harmonically on a rigid slab, with imaginary modes and those under 50 cm⁻¹ raised to that, which understates the entropy of what is loosely bound.", "°C": [200, 300, 400], "forward": {"rev-vdW-DF2_zero_point_change_to_the_top_eV": -0.14, "rev-vdW-DF2_prefactor_over_the_top_at_300_°C_per_s": "4.5e+12", "log10_rate_constant_per_s": {"rev-vdW-DF2": [8.0, 8.9, 9.5], "r²SCAN+rVV10": [7.8, 8.7, 9.3], "optB88-vdW": [7.2, 8.2, 8.9], "RPBE": [7.3, 8.3, 9.0], "range": [0.8, 0.7, 0.6], "range_without_RPBE": [0.8, 0.7, 0.6]}}, "backward": {"rev-vdW-DF2_zero_point_change_to_the_top_eV": -0.02, "rev-vdW-DF2_prefactor_over_the_top_at_300_°C_per_s": "2.0e+13", "log10_rate_constant_per_s": {"rev-vdW-DF2": [-0.2, 2.2, 3.9], "r²SCAN+rVV10": [-2.5, 0.3, 2.3], "optB88-vdW": [0.4, 2.7, 4.3], "RPBE": [0.3, 2.6, 4.3], "range": [2.9, 2.4, 2.0], "range_without_RPBE": [2.9, 2.4, 2.0]}}}, "in_rev-vdW-DF2": {"apart": {"CH3C(CH3)N*": "C to 1 W; N to 3 W", "CH3C(CH2)N*": "C to 2 W; H to 1 W; C to 1 W; N to 3 W", "H*": "H to 3 W"}, "along_the_path": {"before": {"eV_against_the_top_on_the_structures_mesh": -0.58, "parting_C1–H4_Å": 1.12, "bonded": "C to 1 W; N to 3 W"}, "top": {"eV_against_the_top_on_the_structures_mesh": 0.0, "parting_C1–H4_Å": 1.54, "bonded": "C to 1 W (×2); H to 1 W; N to 3 W"}, "after": {"eV_against_the_top_on_the_structures_mesh": -0.87, "parting_C1–H4_Å": 2.61, "bonded": "C to 1 W (×2); H to 3 W; N to 3 W"}}, "at_the_top": {"bonds_to_the_slab_Å": {"C1–W(s)": [2.45], "H4–W(s)": [1.81], "C5–W(s)": [2.28], "N10–W(s)": [2.07, 2.08, 2.21]}, "own_bonds_Å": {"C1–C5": 1.5, "C5–C6": 1.51, "C5–N10": 1.41}, "bader_charge_e": -1.29, "bader_charges_e": {"C1": -0.2, "C5": 0.21, "C6": 0.03, "N10": -1.29}, "work_function_eV": {"clean": 5.02, "with_it": 4.54}, "d_band_centre_of_the_bonded_atoms_when_clean_eV": 0.0, "largest_move_of_a_slab_atom_Å": 0.13, "wavenumbers_cm-1": "1117i 112 131 188 223 268 322 357 412 500 533 586 689 808 949 970 1039 1090 1168 1226 1345 1374 1420 1421 1753 2898 2936 2979 2994 3021", "structure_Å": "C1 0.00 0.00 2.41; H2 0.69 0.82 2.67; H3 0.03 -0.75 3.21; H4 0.68 -1.16 1.65; C5 -1.41 0.43 2.16; C6 -2.42 0.20 3.26; H7 -2.14 0.79 4.15; H8 -2.45 -0.86 3.55; H9 -3.43 0.50 2.95; N10 -1.57 1.56 1.34; W(s) 0.78 -0.24 0.09; W(s) -2.03 -0.18 0.05; W(s) -2.99 2.44 0.08; W(s) -0.20 2.39 0.04"}}, "run_times": ["a search for a fragment's poses with the learned potential PET-MAD (74 atoms): 420 s on 16 vCPUs (Intel Xeon).", "a search for a step's saddles with the learned potential PET-MAD (74 atoms): 562 s on 16 vCPUs (AMD EPYC).", "rev-vdW-DF2 search for a saddle and its ends in our DFT code, with the learned potential PET-MAD choosing the steps (74 atoms): 1,468 s on 16 vCPUs (AMD EPYC).", "rev-vdW-DF2 relaxation of a slab in our DFT code (64 atoms): 78 s on 16 vCPUs (Intel Xeon).", "rev-vdW-DF2 single point on a slab in our DFT code, with a search for lower electronic states, 3 runs (64 to 74 atoms): 122 to 379 s each on 16 vCPUs (AMD EPYC, Intel Xeon).", "r²SCAN+rVV10 single point on a slab in our DFT code, with a search for lower electronic states, 2 runs (64 to 74 atoms): 151 to 154 s each on 16 vCPUs (AMD EPYC).", "optB88-vdW single point on a slab in our DFT code, with a search for lower electronic states, 2 runs (64 to 74 atoms): 45 to 53 s each on 16 vCPUs (AMD EPYC).", "RPBE single point on a slab in our DFT code, with a search for lower electronic states, 2 runs (64 to 74 atoms): 29 to 67 s each on 16 vCPUs (AMD EPYC, Intel Xeon).", "searches for saddles and their ends with a learned potential, and not DFT (74 atoms): 9 s on one shared H100.", "rev-vdW-DF2 force constants of an adsorbate by finite differences in our DFT code, 2 runs (74 atoms): 850 to 2,135 s each on 16 vCPUs (AMD EPYC, Intel Xeon)."]}